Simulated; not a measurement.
{"formula": "Ba5SrS6", "space_group": "C2/m", "property": "refractive index and optical absorption", "method": {"name": "r²SCAN+rVV10 by independent particles, moved to HSE06's gap, without excitons, local fields, phonons or spin–orbit coupling", "program": "dft", "known_error": "In our tests on 54 crystals with direct gaps over 1.2 eV, it missed the refractive index measured below the gap by 3% on average, while Abbe numbers were about a quarter too high, and absorption near the edge was often only half the measured."}, "notes": ["The onsets share the error of HSE06's gap. In our tests on 150 semiconductors to which it gave 1 to 4 eV, HSE06 missed the measured gap by 0.3 eV on average, and was up to about 1 eV too narrow in ionic ones.", "Coordinates of k are in the reciprocal axes of the conventional cell.", "The remaining notes are on the crystal's structure and ground state.", "The gap in r²SCAN+rVV10 is typically 20 to 30% too narrow, by our tests."], "structure": {"cell": {"a": 7.757, "b": 13.432, "c": 7.753, "beta": 109.51}, "sites": [["Ba", "2a", 0, 0, 0], ["Ba", "4g", 0, 0.3328, 0], ["Ba", "4h", 0, 0.1666, 0.5], ["Sr", "2d", 0, 0.5, 0.5], ["S", "4i", 0.2572, 0, 0.7452], ["S", "8j", 0.2439, 0.3378, 0.7451]], "relaxed_in": "r²SCAN+rVV10", "starting_structure": "a calculated one from the Alexandria database"}, "values": {"refractive_index_at_long_wavelengths": 2.1, "electronic_permittivity": 4.4, "refractive_index_at_589_nm": 2.19, "birefringence_at_long_wavelengths": 0.001, "birefringence_at_589_nm": 0.001, "abbe_number": 15, "onset_of_direct_absorption_at_1_per_μm_eV": 3.3, "onset_above_band_gap_eV": 0.16, "onset_of_direct_absorption_at_10_per_μm_eV": 3.6, "direct_absorption_at_589_nm_per_μm": 0, "efficiency_of_an_ideal_solar_cell_0.5_μm_thick_by_direct_absorption_percent": 2.1}, "ground_state": {"method": "r²SCAN+rVV10", "program": "dft", "energy_above_hull_meV_per_atom": 10, "magnetic_order": "none"}, "notes_on_the_results": {"notes": ["Every transition is moved up by 0.64 eV, which makes the least direct gap 3.30 eV, as in HSE06. The band gap in HSE06 is 3.15 eV, and without phonons nothing is absorbed between the two.", "The transition across r²SCAN+rVV10's least direct gap, at the zone-boundary point k = (0.5, 0.5, −0.5), is allowed: its Kane energy 2|p|²/m is 2.16 eV, as a mean over polarisations. That is summed over the 2 transitions within about 0.03 eV of the lowest.", "The polarisations' onsets lie close together: their spread, from where one reaches 1 per μm to where all do, is 0.02 eV.", "Up to 10 eV, the mean ε₂, smoothed, has a peak of 6.9 at 8.0 eV.", "Sunlight (AM1.5G) offers 1.2 mA/cm² above the band gap of 3.15 eV, of which a film 500 nm thick on a mirror, with no reflection at its front, absorbs 0.8 by direct transitions. With only the radiative loss of a perfect absorber with that gap, a film's efficiency would be 2.1%."]}, "run_times": {"this_property": ["HSE06 single point with band energies, 2 runs (12 atoms, 3×3×3 k-mesh): 24 s (bands at 1 k-point) and 34 s (bands at 6 k-points) on 16 vCPUs (AMD EPYC).", "r²SCAN+rVV10 single point with independent-particle optics, 2 runs (12 atoms, 60 k-points): 33 s (1 k-point for the optics, 58 empty bands) and 11 min (97 empty bands) on 4 vCPUs (AMD EPYC).", "Together these used 63 vCPU-minutes."]}}